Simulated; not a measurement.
{"series": "The resistivity of foreign atoms on the Si site 4c (number 1) of HfSi2", "what_changes": "the foreign element", "about": "These values are gathered from the members' own records, and the series may have further members that aren't given here. A pair of members is compared in the methods that have both. The methods disagree on it if two put it in opposite orders, each by more than any stated margin, and it's otherwise too close to tell if one is within that margin. Signs are counted likewise. A percentage is null where the mean size is within the margin. Agreement between methods doesn't show that they're right.", "quantities": [{"quantity": "the added resistivity in the dilute limit, in µΩ·cm per at.%, as a mean over directions", "methods_and_checks": ["The cold residual resistivity of a lone relaxed defect, by plane-wave PAW DFT, with no spin–orbit coupling. This method passed its lab check on elemental metals. The main method differed from the measured residual resistivities of 67 solutes and vacancies, in 12 elemental metals, by 30% on average, where our limit for passing is 35%. The 6 vacancies were off by a factor of 1.6 on average (5 too high), and the 12 solutes in cobalt by a factor of 1.6 on average (11 too low). The worst was a magnetic solute, too low by a factor of 4.9 in r²SCAN, but within a quarter in three other functionals. The main method differed from 6 less certain values, among them Ru's only two, by a factor of 2.3 on average. We found no measurement for Rh, Ir or a compound."], "members": [{"member": "C", "r²SCAN": 34.1, "PBEsol": 29.0, "RPBE": 32.2, "LAK": 37.4}, {"member": "N bound to a vacancy on the Si site 4c (number 1)", "note": "In r²SCAN it's only metastable, since the same atoms are 0.09 eV lower as a pair: N in a hole 2.0 Å from a vacancy on the Si site 4c (number 1).", "r²SCAN": 60.9, "PBEsol": 55.6, "RPBE": 60.5, "LAK": 64.2}, {"member": "O bound to a vacancy on the Si site 4c (number 1)", "r²SCAN": 52.6, "PBEsol": 49.6, "RPBE": 51.5, "LAK": 53.2}, {"member": "Cl", "r²SCAN": 46.2, "PBEsol": 41.5, "RPBE": 46.4, "LAK": 48.0}], "agreement": {"margin": 0.1, "all methods": {"on_each_member's_sign": {"agree": 4, "disagree": 0}, "on_each_pair's_order": {"agree": 6, "disagree": 0}}, "PBEsol against r²SCAN": {"on_each_member's_sign": {"agree": 4, "disagree": 0}, "on_each_pair's_order": {"agree": 6, "disagree": 0}, "mean_difference": -4.53, "mean_absolute_difference_as_percent_of_the_mean_size": 9.3, "mean_absolute_difference_in_changes_between_members_as_percent_of_their_mean_size": 8.4}, "RPBE against r²SCAN": {"on_each_member's_sign": {"agree": 4, "disagree": 0}, "on_each_pair's_order": {"agree": 6, "disagree": 0}, "mean_difference": -0.8, "mean_absolute_difference_as_percent_of_the_mean_size": 1.9, "mean_absolute_difference_in_changes_between_members_as_percent_of_their_mean_size": 8.1}, "LAK against r²SCAN": {"on_each_member's_sign": {"agree": 4, "disagree": 0}, "on_each_pair's_order": {"agree": 6, "disagree": 0}, "mean_difference": 2.25, "mean_absolute_difference_as_percent_of_the_mean_size": 4.6, "mean_absolute_difference_in_changes_between_members_as_percent_of_their_mean_size": 11.1}}}]}